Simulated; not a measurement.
{"formula": "SnHPO4", "space_group": "P2_1/c", "property": "Bader charges", "method": {"name": "r²SCAN+rVV10, with Bader's analysis of the density", "program": "our DFT code", "known_error": "In our tests on over 100 crystals, our DFT code's and VASP's mean charges of an element differed by 0.01 e in the median, and by about 0.3 e at most, in perchlorates, where our DFT code's match a calculation with all the electrons."}, "notes": ["Sites are numbered by element in the order of the structure's list, and are given only where an element's atoms differ by 0.05 e or more.", "A Bader charge is not an oxidation state: in a salt it's usually smaller, and in an alloy it also counts how the atoms share the space.", "Our own script averages the atoms' charges, and gives any maximum of the density on a bond between two like atoms of a non-metal or metalloid to those atoms.", "The values leave out spin–orbit coupling.", "The remaining notes are on the crystal's structure and ground state.", "The gap in r²SCAN+rVV10 is typically 20 to 30% too narrow, by our tests."], "values": {"mean_charges_e": {"Sn": 1.55, "H": 0.67, "P": 3.87, "O": -1.52}, "charges_of_unlike_sites_e": {"O1": -1.53, "O2": -1.52, "O3": -1.55, "O4": -1.49}, "mean_basin_volumes_Å3": {"Sn": 22.9, "H": 1.3, "P": 2.8, "O": 15.2}}, "structure": {"cell": {"a": 4.595, "b": 13.431, "c": 5.753, "beta": 98.37}, "sites": [["Sn", "4e", 0.0609, 0.1552, 0.119], ["H", "4e", 0.4118, 0.0131, 0.7093], ["P", "4e", 0.4184, 0.6506, 0.9251], ["O", "4e", 0.186, 0.7183, 0.7864], ["O", "4e", 0.3127, 0.2135, 0.4658], ["O", "4e", 0.3039, 0.59, 0.1151], ["O", "4e", 0.4878, 0.0805, 0.7699]], "relaxed_in": "r²SCAN+rVV10", "starting_structure": "a measured one from the Crystallography Open Database"}, "ground_state": {"method": "r²SCAN+rVV10", "program": "our DFT code", "energy_above_hull_meV_per_atom": 0, "magnetic_order": "none"}, "run_times": {"this_property": ["Our DFT code, r²SCAN+rVV10 single point with Bader charges (28 atoms, 112 k-points): 23 s on 16 vCPUs (AMD EPYC)."]}}